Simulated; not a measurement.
{"formula": "CuInP2S6", "space_group": "Cc", "property": "electronic permittivity and Born charges", "method": {"name": "HSE06 perturbation theory, with the ions held, on the structure from r²SCAN+rVV10", "program": "dft", "known_error": "In our tests of HSE06 on 19 crystals without moments, the electronic permittivity was typically 2% from the measured one, and at worst 35% too low."}, "notes": ["Those differ slightly, which adds to the error of any difference between the runs, and can by itself fail a check.", "The indices and the reflectance, at normal incidence, hold well below the gap and above the vibrations, and the polarisability is by Clausius and Mossotti's relation. A single permittivity is a mean over directions, and the single index and the reflectance follow from the mean electronic permittivity. The principal indices are listed lowest first, and the birefringence is their spread.", "Tensors have x along a and y in the plane of a and b, and a Born tensor is that of the atom at its site's listed position, with a row for each direction of the field. An element's sites are numbered in the structure's order.", "The structure's stability wasn't tested in HSE06.", "The remaining notes are on the crystal's structure and ground state.", "r²SCAN+rVV10 puts Cu's and Ag's filled d levels too high, so such a compound's gap is typically 0.6 to 1.1 eV too narrow, and can close."], "caution": "Some of these results are doubtful; see the notes after them.", "structure": {"cell": {"a": 6.092, "b": 10.552, "c": 13.259, "beta": 98.86}, "sites": [["Cu", "4a", 0, 0.0852, 0], ["In", "4a", 0.0405, 0.2483, 0.6358], ["P", "4a", 0.0101, 0.418, 0.0356], ["P", "4a", 0.0626, 0.4172, 0.206], ["S", "4a", 0.1343, 0.4137, 0.4914], ["S", "4a", 0.1741, 0.0971, 0.4891], ["S", "4a", 0.1786, 0.2659, 0.9888], ["S", "4a", 0.396, 0.4245, 0.2485], ["S", "4a", 0.4016, 0.073, 0.2442], ["S", "4a", 0.4282, 0.2469, 0.7451]], "relaxed_in": "r²SCAN+rVV10", "starting_structure": "a calculated one from the Open Quantum Materials Database"}, "values": {"electronic_permittivity": 5.92, "refractive_index": 2.43, "principal_refractive_indices": [2.114, 2.575, 2.581], "birefringence": 0.467, "reflectance_below_the_gap": 0.174, "electronic_polarisability_Å3_per_formula_unit": 31.2, "electronic_permittivity_tensor": [[6.66, 0, 0.01], [0, 6.63, 0], [0.01, 0, 4.47]], "born_charges_e": [{"site": "Cu", "mean": 0.55, "tensor": [[0.47, 0.07, 0.09], [-0.08, 0.46, -0.02], [0.03, 0, 0.73]]}, {"site": "In", "mean": 3.46, "tensor": [[4.04, 0.32, -0.02], [-0.34, 4.03, 0.01], [-0.06, -0.04, 2.32]]}, {"site": "P1", "mean": 2.09, "tensor": [[2.68, -0.03, -0.04], [0.03, 2.68, -0.02], [-0.02, -0.06, 0.9]]}, {"site": "P2", "mean": 2.18, "tensor": [[2.76, 0.71, 0], [-0.73, 2.78, 0.01], [0.11, 0.04, 1.0]]}, {"site": "S1", "mean": -1.29, "tensor": [[-0.94, 0.34, 0.39], [0.15, -2.13, 0.13], [0.24, 0, -0.81]]}, {"site": "S2", "mean": -1.3, "tensor": [[-2.07, 0.49, -0.08], [0.31, -1.03, -0.4], [-0.11, -0.18, -0.79]]}, {"site": "S3", "mean": -1.28, "tensor": [[-1.63, 0.53, -0.31], [0.74, -1.45, -0.24], [-0.12, -0.17, -0.75]]}, {"site": "S4", "mean": -1.51, "tensor": [[-2.32, 0.39, -0.14], [0.49, -1.22, -0.23], [-0.22, -0.19, -0.99]]}, {"site": "S5", "mean": -1.46, "tensor": [[-1.12, 0.2, 0.24], [0.31, -2.43, 0.03], [0.21, -0.05, -0.84]]}, {"site": "S6", "mean": -1.44, "tensor": [[-1.87, 0.73, -0.12], [0.66, -1.69, -0.16], [-0.07, -0.17, -0.76]]}]}, "ground_state": {"method": "r²SCAN+rVV10", "program": "dft", "energy_above_hull_meV_per_atom": 1, "magnetic_order": "none"}, "notes_on_the_results": {"notes": ["The field's k-mesh was a little too coarse. So HSE06's response is corrected by two thirds of the change that r²SCAN shows from that mesh to a converged one, since HSE06's electronic permittivity changed by about that share in our tests. Uncorrected, the mean electronic permittivity is 5.74.", "Light that passes straight through the layers has indices of 2.575 and 2.581, which differ by 0.006."]}, "run_times": {"this_property": ["HSE06 single point (20 atoms, 12 k-points): 67 s on 16 vCPUs (Intel Xeon).", "HSE06 DFPT permittivity and Born charges with their ground state (20 atoms, 12 k-points): 12 min on 32 vCPUs (Intel Xeon).", "r²SCAN DFPT permittivity and Born charges with their ground state (20 atoms, 12 k-points): 2.3 min on 16 vCPUs (Intel Xeon).", "r²SCAN DFPT permittivity and Born charges with their ground state (20 atoms, 45 k-points, further k-points of its own for the field's response): 1.7 min on 16 vCPUs (AMD EPYC).", "Together these used 7.5 vCPU-hours."]}}